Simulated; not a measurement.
{"formula": "MgNbO3F", "space_group": "C2/m", "property": "effective masses", "method": {"name": "r²SCAN without spin–orbit coupling or phonons, as the bare bands' conductivity masses, averaged over each edge's carriers at 300 K", "program": "The DFT code and BoltzTraP2 26.3.1", "known_error": "We have no test on bands as narrow as its holes', whose masses depend strongly on the functional, and whose real carriers often hop as small polarons, while in our tests the electrons' masses of 12 semiconductors were 8% off HSE06's."}, "notes": ["A carrier's mass is the harmonic mean over directions.", "The distance to the next band is the least at one k-point, among the states within 0.1 eV of the edge.", "Coordinates of k are in the reciprocal axes of the conventional cell.", "The remaining notes are on the crystal's structure and ground state.", "In a wide-gap oxide of Ti, V, Nb, Ta, Mo or W, the gap in r²SCAN is typically 0 to 15% below the measured edge of absorption, by our tests."], "caution": "Some of these results are doubtful; see the notes after them.", "structure": {"cell": {"a": 12.917, "b": 3.803, "c": 6.692, "beta": 106.01}, "sites": [["Mg", "4i", 0.0975, 0, 0.1972], ["Nb", "4i", 0.1844, 0, 0.7802], ["O", "4i", 0.063, 0, 0.8691], ["O", "4i", 0.1375, 0, 0.5074], ["O", "4i", 0.2661, 0, 0.1528], ["F", "4i", 0.3601, 0, 0.7989]], "relaxed_in": "r²SCAN", "starting_structure": "a calculated one from the Open Quantum Materials Database"}, "values": {"electron_mass_mₑ": 2.7, "electron_masses_by_direction_mₑ": {"along b": 1.2, "at 23° from c": 6.6, "at 9° from [101]": 8.3}, "electron_density_of_states_mass_mₑ": 6.6, "effective_density_of_conduction_states_at_300_K_per_cm3": 4.3e+20, "conduction_bottom_at": "near k = (1, 0.44, 0)", "distance_to_the_next_conduction_band_eV": 0.07, "hole_mass_mₑ": 15, "hole_masses_by_direction_mₑ": {"at 2° from a": 6.8, "along b": 33, "at 2° from the normal to the ab plane": 45}, "hole_density_of_states_mass_mₑ": 22, "effective_density_of_valence_states_at_300_K_per_cm3": 2.5e+21, "valence_top_at": "near k = (0.95, 0.33, −0.34)", "distance_to_the_next_valence_band_eV": 0.09}, "ground_state": {"method": "r²SCAN", "program": "dft", "energy_above_hull_meV_per_atom": 49, "magnetic_order": "none"}, "notes_on_the_results": {"notes": ["The valence band comes within 0.02 eV of its top at a point near k = (1, 0.33, −0.33) too.", "HSE06 puts the conduction bottom at zone-boundary point k = (1, 0, −0.5), so the electrons' masses may differ from these.", "HSE06 puts the valence top near k = (1, 0.33, −0.33), so the holes' masses may differ from these.", "The remaining notes are on the crystal's structure and ground state.", "The crystal's relaxation began in space group P-1 with 12 atoms in the primitive cell, and ended within 0.03 Å of the higher symmetry of space group C2/m."]}, "run_times": {"this_property": ["r²SCAN single point with band energies, 5 runs (12 atoms, 60 k-points): from 8 s (bands at 182 k-points) to 12 s (bands at 320 k-points) on 16 vCPUs (AMD EPYC), summing to 51 s.", "r²SCAN single point with band energies (12 atoms, 60 k-points, bands at 2 k-points): 6 s on 4 vCPUs (AMD EPYC).", "BoltzTraP2, band interpolation and Boltzmann transport (12 atoms, 7 bands, 703 irreducible k-points): 22 s on 4 vCPUs (AMD EPYC).", "Together these used 15 vCPU-minutes."]}}